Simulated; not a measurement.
{"formula": "SrLa2As3", "space_group": "P-3m1", "property": "relaxed structure and formation energy", "method": {"name": "r²SCAN+rVV10", "program": "dft"}, "notes": ["A learned potential took the relaxation's first steps, and DFT finished it. No distortion of lower symmetry was looked for, except any that an order of spins or orbitals brings, so the crystal may be unstable against one.", "The hull is built from a list of measured and predicted phases of these elements, in the same method. Most of those were relaxed by a learned potential and then loosely by DFT, which in a few left the potential's cell as it was.", "The states at the Fermi level are averaged over about 0.1 eV.", "A label such as As1 counts that element's sites, in the structure's order.", "Our list of phases has no other structure of this formula, so none was compared."], "values": {"formation_energy_eV_per_atom": -1.553, "energy_above_hull_meV_per_atom": 103, "cohesive_energy_eV_per_atom": 4.82, "band_gap_eV": 0.0, "states_at_fermi_level_per_eV_per_atom": 0.84, "unenhanced_sommerfeld_coefficient_mJ_per_K2_per_mol_of_atoms": 1.99, "density_g_per_cm3": 5.43, "volume_Å3_per_atom": 30.09, "magnetic_order": "none", "dimensions_of_bonding": 3, "is_polar": false, "nearest_neighbours_Å": {"La–As": 3.03, "Sr–As": 3.19}, "neighbours": {"Sr": "6 As at 3.19 Å [SrAs₆ octahedron]", "La": "6 As (3 at 3.03 and 3 at 3.12 Å) [LaAs₆ octahedron]", "As1": "6 La at 3.12 Å", "As2": "3 La at 3.03 Å and 3 Sr at 3.19 Å"}, "lowest_mixture_of_other_formulas": [{"formula": "LaAs", "space_group": "Fm-3m", "share_of_atoms": 0.667, "formation_energy_eV_per_atom": -1.834, "structure_is_from": "the Materials Project"}, {"formula": "SrAs", "space_group": "P-62m", "share_of_atoms": 0.333, "formation_energy_eV_per_atom": -1.297, "structure_is_from": "the Materials Project"}], "energy_above_that_mixture_meV_per_atom": 103}, "structure": {"cell": {"a": 4.395, "c": 10.79}, "sites": [["Sr", "1a", 0, 0, 0], ["La", "2d", "1/3", "2/3", 0.3319], ["As", "1b", 0, 0, 0.5], ["As", "2d", "1/3", "2/3", 0.8214]], "relaxed_in": "r²SCAN+rVV10", "before_relaxation": {"source": "a calculated one from the Alexandria database", "space_group": "P-3m1", "cell": {"a": 4.413, "c": 10.838}, "sites": [["Sr", "1a", 0, 0, 0], ["La", "2d", "1/3", "2/3", 0.3323], ["As", "1b", 0, 0, 0.5], ["As", "2d", "1/3", "2/3", 0.8199]]}}, "notes_on_the_results": {"notes": ["Through its 6 As, Sr shares edges with 6 Sr and 6 La, and corners with 6 La. Through its 6 As, La shares edges with 3 Sr and 9 La, and corners with 3 Sr and 3 La (La–As–La 180°).", "The formation energy is relative to fcc Sr (ferromagnetic in r²SCAN+rVV10, unlike the real metal; the moments lower that metal by about 8 meV per Sr atom), double hcp La and grey As.", "No lower state came from starting with parallel or opposed spins."], "on_the_method": {"known_error": "On compounds with a large volume per atom in our tests, it missed measured formation enthalpies by 0.06 eV per atom and volumes by 1.7% on average. Its competing phases and elements may have used any of our builds. Put on one zero, their energies agreed within 0.13 meV per atom in nine of ten, but about one magnetic run in fifty ended in another state."}}, "run_times": {"relaxation_and_ground_state": ["The learned potential PET-MAD, first guess at the structure, which DFT may not use (6 atoms): 8 s on 4 vCPUs (Intel Xeon).", "r²SCAN+rVV10 single point, 9 runs (6 atoms): from 9 s to 34 s (both of those: 243 k-points, spin-polarised, light settings) on 4 vCPUs (Intel Xeon), summing to 3.0 min.", "r²SCAN+rVV10 single point, 4 runs (12 atoms, 128 k-points, spin-polarised, light settings): 8 to 13 s each on 16 vCPUs (Intel Xeon), summing to 42 s.", "r²SCAN+rVV10 relaxation (6 atoms, 243 k-points, 5 steps): 7 s on 16 vCPUs (Intel Xeon).", "r²SCAN+rVV10 single point with band energies (6 atoms, 243 k-points, bands at 139 k-points): 9 s on 16 vCPUs (Intel Xeon).", "Together these used 28 vCPU-minutes."]}}